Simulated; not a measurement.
{"formula": "MgZn5Ga8", "space_group": "I-4", "property": "relaxed structure and formation energy", "method": {"name": "r²SCAN", "program": "dft", "known_error": "On alloys and other crystals with few anions or none in our tests, it missed measured formation enthalpies by 0.05 eV per atom and volumes by 1.5% on average. Its competing phases and elements may have used any of our builds. Put on one zero, their energies agreed within 0.13 meV per atom in nine of ten, but about one magnetic run in fifty ended in another state."}, "notes": ["A learned potential took the relaxation's first steps, and DFT finished it. No distortion of lower symmetry was looked for, except any that an order of spins or orbitals brings, so the crystal may be unstable against one.", "The hull is built from a list of measured and predicted phases of these elements, in the same method. Most of those were relaxed by a learned potential and then loosely by DFT, which in a few left the potential's cell as it was.", "The states at the Fermi level are averaged over about 0.1 eV.", "A label such as Zn1 counts that element's sites, in the structure's order.", "The formation energy is relative to hcp Mg, hcp Zn and α-Ga.", "Our list of phases has no other structure of this formula, so none was compared."], "structure": {"cell": {"a": 8.376, "c": 6.979}, "sites": [["Mg", "2a", 0, 0, 0], ["Zn", "2c", 0, 0.5, 0.25], ["Zn", "8g", 0.1056, 0.3441, 0.8544], ["Ga", "8g", 0.0581, 0.8276, 0.3498], ["Ga", "8g", 0.1631, 0.6786, 0.0136]], "relaxed_in": "r²SCAN", "before_relaxation": {"source": "a calculated one from the Alexandria database", "space_group": "I-4", "cell": {"a": 8.476, "c": 7.139}, "sites": [["Mg", "2a", 0, 0, 0], ["Zn", "2c", 0, 0.5, 0.25], ["Zn", "8g", 0.1123, 0.3477, 0.8557], ["Ga", "8g", 0.0555, 0.8303, 0.3465], ["Ga", "8g", 0.1597, 0.6789, 0.0114]]}}, "values": {"formation_energy_eV_per_atom": 0.029, "energy_above_hull_meV_per_atom": 67, "cohesive_energy_eV_per_atom": 2.24, "band_gap_eV": 0.0, "states_at_fermi_level_per_eV_per_atom": 0.15, "unenhanced_sommerfeld_coefficient_mJ_per_K2_per_mol_of_atoms": 0.35, "density_g_per_cm3": 6.16, "volume_Å3_per_atom": 17.49, "magnetic_order": "none", "dimensions_of_bonding": 3, "is_polar": false, "nearest_neighbours_Å": {"Zn–Ga": 2.52, "Ga–Ga": 2.6, "Mg–Ga": 2.88}, "neighbours": {"Mg": "8 Ga (4 at 2.88 and 4 at 3.02 Å) and 4 Zn at 3.18 Å", "Zn1": "8 Ga (4 at 2.61 and 4 at 2.87 Å) and 4 Zn at 3.18 Å", "Zn2": "6 Ga at 2.52 to 3.05 Å, 4 Zn (2 at 2.66, 1 at 3.16 and 1 at 3.18 Å) and 1 Mg at 3.18 Å", "Ga1": "6 Ga at 2.60 to 3.05 Å, 3 Zn (1 at 2.84, 1 at 2.87 and 1 at 2.90 Å) and 1 Mg at 2.88 Å", "Ga2": "5 Zn (4 at 2.52 to 2.64 and 1 at 3.05 Å), 3 Ga (2 at 2.60 and 1 at 2.80 Å) and 1 Mg at 3.02 Å"}, "lowest_mixture_of_other_formulas": [{"formula": "Ga", "share_of_atoms": 0.555}, {"formula": "Mg2Zn11", "space_group": "Pm-3", "share_of_atoms": 0.422, "formation_energy_eV_per_atom": -0.084, "structure_is_from": "the Materials Project"}, {"formula": "Mg2Ga5", "space_group": "I4/mmm", "share_of_atoms": 0.023, "formation_energy_eV_per_atom": -0.137, "structure_is_from": "the Materials Project"}], "energy_above_that_mixture_meV_per_atom": 67}, "notes_on_the_results": {"notes": ["No lower state came from starting with parallel spins."]}, "run_times": {"relaxation_and_ground_state": ["The learned potential PET-MAD, first guess at the structure, which DFT may not use (14 atoms): 11 s on 4 vCPUs (Intel Xeon).", "r²SCAN single point, 4 runs (14 atoms): from 13 s (5×5×5 k-mesh, light settings) to 26 s (5×5×5 k-mesh, spin-polarised, light settings) on 4 vCPUs, summing to 79 s.", "r²SCAN single point (14 atoms, 7×7×7 k-mesh): 9 s on 16 vCPUs (AMD EPYC).", "r²SCAN relaxation, 2 runs (14 atoms): 10 s (7×7×7 k-mesh, 4 steps) and 15 s (192 k-points, 5 steps) on 16 vCPUs (AMD EPYC).", "r²SCAN single point with band energies (14 atoms, 192 k-points, bands at 125 k-points): 21 s on 16 vCPUs (AMD EPYC).", "Together these used 21 vCPU-minutes."]}}